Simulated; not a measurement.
{"formula": "CoCr2GeO6", "space_group": "R3", "property": "orbital make-up of the electronic states", "method": {"name": "r²SCAN+U (U = 2.3 eV on Co and 1 eV on Cr), with Löwdin's projections of the states", "program": "our DFT code", "known_error": "In our tests on eleven compounds of Cr to Ni, VASP's U, which acts on other orbitals than our DFT code's, gave the d states 1 to 9 points more of the valence edge, in one made the lowest empty state another band's, and moved the d states' centre up by up to 0.4 eV and the anion's p down by up to 0.6 in the five where those were compared, while another choice of orbitals often changes a share by 10 to 60% of itself."}, "notes": ["Our DFT code projects the states on free atoms' orbitals, made orthogonal by Löwdin's method, and our own script averages over energy, so counts and shares are approximate.", "A shell's centre is the mean energy of the middle 80% of its filled states, over all its element's atoms, and its marks are the means around their 10% and 90% points. Its count includes its share of the bonds, so a formally empty shell has one too.", "What a shell has below the lowest energy that is counted, as in the 2s bands of N, O and F, is left out, so its count can be short.", "Energies are from the valence-band top, and states are counted down to −12 eV, or −17 for Ge 4s. A shell may have gaps between its marks, so its centre is a mean and needn't be a level. Weight in a distant band can pull a mark far out, and the centre too.", "The U lowers the filled states of the shell that it acts on and raises the empty ones, so these figures depend on its size.", "The shares of the highest filled and the lowest empty state are means over any states that are degenerate with them. Those within 0.3 eV can differ, since a flatter band nearby can outweigh that state.", "The rest of the states lies in shells that aren't named, such as most elements' outer s, or in no orbital, as between the atoms. Most metals' empty p shells aren't projected on, so their neighbours' counts and shares take in part of that weight.", "The remaining notes are on the crystal's structure and ground state.", "In our tests on oxides, the gap in r²SCAN with a U missed measured ones by 0.5 eV on average, and was about as often too wide as too narrow.", "r²SCAN+U can choose the wrong magnetic order, or give one to a crystal that really has none."], "caution": "The crystal's structure or ground state is in some doubt; see the notes after the results.", "values": {"filled_shells": {"Co 3d": {"electrons_per_atom": 7.2, "centre_eV": -2.59, "lower_mark_eV": -5.4, "upper_mark_eV": -0.4}, "Cr 3d": {"electrons_per_atom": 4.1, "centre_eV": -2.25, "lower_mark_eV": -5.6, "upper_mark_eV": -0.3}, "Ge 4s": {"electrons_per_atom": 0.6, "centre_eV": -8.11, "lower_mark_eV": -8.8, "upper_mark_eV": -2.8}, "Ge 4p": {"electrons_per_atom": 0.9, "centre_eV": -5.53, "lower_mark_eV": -6.6, "upper_mark_eV": -2.3}, "O 2p": {"electrons_per_atom": 5.0, "centre_eV": -3.72, "lower_mark_eV": -6.4, "upper_mark_eV": -1.3}}, "shares_within_0.3_eV_of_the_valence_band_top_percent": {"Cr 3d": 40, "O 2p": 31, "Co 3d": 26, "Ge 4p": 1, "the rest": 2}, "shares_within_0.3_eV_of_the_conduction_band_bottom_percent": {"Cr 3d": 69, "O 2p": 14, "Co 3d": 5, "Ge 4p": 1, "Ge 4s": 1, "the rest": 11}, "shares_of_the_highest_filled_state_percent": {"Cr 3d": 36, "O 2p": 31, "Co 3d": 30, "the rest": 2}, "shares_of_the_lowest_empty_state_percent": {"Cr 3d": 73, "O 2p": 10, "Co 3d": 3, "Ge 4s": 1, "Ge 4p": 1, "the rest": 12}, "other_spins_edge_below_the_valence_band_top_eV": 0.48, "other_spins_edge_above_the_conduction_band_bottom_eV": 0.79, "top_and_bottom_have_opposite_spins": false}, "structure": {"cell": {"a": 5.001, "c": 13.558}, "sites": [["Co", "3a", 0, 0, 0], ["Cr", "3a", 0, 0, 0.2075], ["Cr", "3a", 0, 0, 0.7106], ["Ge", "3a", 0, 0, 0.5111], ["O", "9b", 0.0087, 0.354, 0.7823], ["O", "9b", 0.0503, 0.682, 0.2751]], "relaxed_in": "r²SCAN+U (U = 2.3 eV on Co and 1 eV on Cr)", "starting_structure": "a calculated one from the Alexandria database"}, "ground_state": {"method": "r²SCAN+U", "program": "our DFT code", "energy_above_hull_meV_per_atom": 51, "magnetic_order": "ferrimagnetic"}, "notes_on_the_results": {"notes": ["The remaining notes are on the crystal's structure and ground state.", "The electrons with a U may settle in several states, and this is the lowest that a search found in this cell."]}, "run_times": {"this_property": ["Our DFT code, r²SCAN+U single point with density of states (10 atoms, 6×6×6 k-mesh, 14×14×14 k-mesh for the density of states, spin-polarised): 49 s on 16 vCPUs (AMD EPYC)."]}}